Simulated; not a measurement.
{"formula": "MgBi2", "space_group": "C2/m", "property": "relaxed structure and formation energy", "method": {"name": "r²SCAN+rVV10", "program": "dft", "known_error": "On compounds with a large volume per atom in our tests, it missed measured formation enthalpies by 0.06 eV per atom and volumes by 1.7% on average. Its competing phases and elements may have used one too. Put on one zero, their energies agreed within 0.13 meV per atom in nine of ten, but about one magnetic run in fifty ended in another state."}, "notes": ["A learned potential took the relaxation's first steps, and DFT finished it. No distortion of lower symmetry was looked for, except any that an order of spins or orbitals brings, so the crystal may be unstable against one.", "The values with spin–orbit coupling rest on a further run, with no atom moved. All the others leave it out.", "The hull is built from a list of measured and predicted phases of these elements, in the same method. Most of those were relaxed by a learned potential and then loosely by DFT, which in a few left the potential's cell as it was.", "Without spin–orbit coupling, which lowers free atoms of Tl, Pb, Bi and Po, the cohesive energy is too high.", "The states at the Fermi level are averaged over about 0.1 eV.", "A label such as Bi1 counts that element's sites, in the structure's order.", "The formation energy is relative to hcp Mg and rhombohedral Bi."], "structure": {"cell": {"a": 13.756, "b": 3.518, "c": 7.697, "beta": 108.8}, "sites": [["Mg", "4i", 0.2102, 0, 0.1531], ["Bi", "4i", 0.1572, 0, 0.5212], ["Bi", "4i", 0.4382, 0, 0.1408]], "relaxed_in": "r²SCAN+rVV10", "before_relaxation": {"source": "a calculated one from the Materials Project", "space_group": "C2/m", "cell": {"a": 13.321, "b": 3.563, "c": 7.93, "beta": 107.98}, "sites": [["Mg", "4i", 0.1995, 0, 0.1438], ["Bi", "4i", 0.1565, 0, 0.5337], ["Bi", "4i", 0.4433, 0, 0.1556]]}}, "values": {"formation_energy_eV_per_atom": -0.026, "energy_above_hull_meV_per_atom": 147, "cohesive_energy_eV_per_atom": 2.33, "band_gap_eV": 0.0, "states_at_fermi_level_per_eV_per_atom": 0.4, "unenhanced_sommerfeld_coefficient_mJ_per_K2_per_mol_of_atoms": 0.94, "density_g_per_cm3": 8.33, "volume_Å3_per_atom": 29.38, "magnetic_order": "none", "formation_energy_with_spin_orbit_eV_per_atom": -0.017, "band_gap_with_spin_orbit_eV": 0.0, "states_at_fermi_level_with_spin_orbit_per_eV_per_atom": 0.36, "dimensions_of_bonding": 3, "is_polar": false, "nearest_neighbours_Å": {"Mg–Bi": 3.07}, "neighbours": {"Mg": "6 Bi at 3.07 to 3.17 Å and 4 Mg (2 at 3.39 and 2 at 3.52 Å)", "Bi1": "3 Mg (2 at 3.12 and 1 at 3.14 Å) and 4 Bi (2 at 3.20 and 2 at 3.52 Å)", "Bi2": "3 Mg (2 at 3.07 and 1 at 3.17 Å) and 3 Bi (1 at 3.16 and 2 at 3.52 Å)"}, "lowest_mixture_of_other_formulas": [{"formula": "Mg3Bi2", "space_group": "P-3m1", "share_of_atoms": 0.556, "formation_energy_eV_per_atom": -0.31, "structure_is_from": "the Materials Project"}, {"formula": "Bi", "share_of_atoms": 0.444}], "energy_above_that_mixture_meV_per_atom": 147}, "notes_on_the_results": {"notes": ["Another structure of this formula, one from the Materials Project in space group C2/m too but with its atoms arranged differently, lies 36 meV per atom below the crystal. That structure has a formation energy of −0.062 eV per atom and 29.0 Å³ per atom, and is listed with 6 atoms in its primitive cell. On its own mesh of k-points, that structure's gap is zero in r²SCAN+rVV10.", "No lower state came from starting with parallel or opposed spins."]}, "run_times": {"relaxation_and_ground_state": ["The learned potential PET-MAD, first guess at the structure, which DFT may not use (6 atoms): 19 s on 4 vCPUs (AMD EPYC).", "r²SCAN+rVV10 single point, 3 runs (6 atoms): from 9 s (192 k-points, light settings) to 15 s (200 k-points, light settings) on 4 vCPUs (AMD EPYC), summing to 39 s.", "r²SCAN+rVV10 single point, 8 runs: from 4 s (6 atoms, 200 k-points, spin-polarised, light settings) to 12 s (12 atoms, 96 k-points, spin-polarised, light settings) on 16 vCPUs (AMD EPYC), summing to 65 s.", "r²SCAN+rVV10 relaxation, 2 runs (6 atoms): 13 s (225 k-points, 9 steps) and 13 s (525 k-points, 6 steps) on 16 vCPUs (AMD EPYC).", "r²SCAN+rVV10 single point with band energies (6 atoms, 288 k-points, bands at 386 k-points): 14 s on 16 vCPUs (AMD EPYC).", "r²SCAN+rVV10 single point with density of states (6 atoms, 108 k-points, 864-point k-mesh for the density of states): 6 s on 16 vCPUs (AMD EPYC).", "r²SCAN+rVV10+SOC single point with density of states (6 atoms, 108 k-points, 864-point k-mesh for the density of states): 21 s on 16 vCPUs (AMD EPYC).", "Together these used 39 vCPU-minutes."]}}